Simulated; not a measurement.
{"formula": "YScMn2Si2C", "space_group": "Cm", "property": "orbital make-up of the electronic states", "method": {"name": "r²SCAN, with Löwdin's projections of the states", "program": "our DFT code", "known_error": "In our tests on 61 crystals, our DFT code and VASP agreed within 0.05 eV on a centre and 1 point on a share nine times in ten, but another choice of orbitals often changes a share by 10 to 60% of itself, and typically moves a centre by 0.1 eV, or by 0.3 for an early metal's d and 0.7 for a metal's p."}, "notes": ["Our DFT code projects the states on free atoms' orbitals, made orthogonal by Löwdin's method, and our own script averages over energy, so counts and shares are approximate.", "A shell's centre is the mean energy of the middle 80% of its filled states, over all its element's atoms, and its marks are the means around their 10% and 90% points. Its count includes its share of the bonds, so a formally empty shell has one too.", "Energies are from the Fermi level, and states are counted down to −12 eV, or −17 for Y 4d, Sc 3d, Si 3p and C 2p. A shell may have gaps between its marks, so its centre is a mean and needn't be a level. Weight in a distant band can pull a mark far out, and the centre too.", "Densities of states are of both spins, and are converged to about 5%, except beside narrow peaks and in dips. Those at the Fermi level are averaged over about 0.1 eV, so beside a steep edge they take in its tail.", "The rest of the states lies in shells that aren't named, such as most elements' outer s, or in no orbital, as between the atoms. Most metals' empty p shells aren't projected on, so their neighbours' counts and shares take in part of that weight.", "The d shells of Y and Sc are wide enough to take in part of the neighbours' states, so their weight in the filled states and at the Fermi level can be too high.", "The remaining notes are on the crystal's structure and ground state.", "r²SCAN can give a metal moments that are too large, or that the real one lacks, and can choose the wrong order."], "structure": {"cell": {"a": 10.676, "b": 3.74, "c": 6.838, "beta": 127.47}, "sites": [["Y", "2a", 0, 0, 0], ["Sc", "2a", 0.1344, 0, 0.5754], ["Mn", "2a", 0.3677, 0, 0.2065], ["Mn", "2a", 0.7721, 0, 0.3793], ["Si", "2a", 0.4288, 0, 0.611], ["Si", "2a", 0.7074, 0, 0.9615], ["C", "2a", 0.574, 0, 0.306]], "relaxed_in": "r²SCAN", "starting_structure": "a calculated one from the Open Quantum Materials Database"}, "values": {"filled_shells": {"Y 4d": {"electrons_per_atom": 2.2, "centre_eV": null, "lower_mark_eV": null, "upper_mark_eV": -0.7}, "Sc 3d": {"electrons_per_atom": 1.8, "centre_eV": -2.38, "lower_mark_eV": null, "upper_mark_eV": -0.5}, "Mn 3d": {"electrons_per_atom": 5.8, "centre_eV": -2.76, "lower_mark_eV": -4.7, "upper_mark_eV": -0.8}, "Si 3p": {"electrons_per_atom": 3.2, "centre_eV": -3.35, "lower_mark_eV": -6.1, "upper_mark_eV": -1.3}, "C 2p": {"electrons_per_atom": 3.4, "centre_eV": -3.53, "lower_mark_eV": -4.9, "upper_mark_eV": -1.5}}, "states_at_the_fermi_level_per_eV_per_atom": 0.47, "mean_states_per_eV_per_atom_in_ranges_from_the_fermi_level": {"−1.5 to 0 eV": 0.49, "−0.3 to 0 eV": 0.38, "0 to 0.3 eV": 0.62, "0 to 1.5 eV": 0.64}, "shares_at_the_fermi_level_percent": {"Mn 3d": 49, "Sc 3d": 16, "Si 3p": 13, "Y 4d": 12, "C 2p": 3, "the rest": 8}, "states_at_the_fermi_level_per_eV_per_atom_of_its_element": {"Y 4d": 0.39, "Sc 3d": 0.51, "Mn 3d": 0.8, "Si 3p": 0.22, "C 2p": 0.088}}, "ground_state": {"method": "r²SCAN", "program": "our DFT code", "energy_above_hull_meV_per_atom": 17, "magnetic_order": "ferrimagnetic"}, "notes_on_the_results": {"notes": ["Part of Y 4d lies far down, among the s bands, which pull its lower mark down to −8.7 eV, and can pull its centre too, which comes out at −3.05 eV, so neither is given as a value.", "Part of Sc 3d lies far down, among the s bands, which pull its lower mark down to −7.0 eV, so that isn't given as a value.", "Within 1.5 eV of the Fermi level the density of states, per eV and atom and averaged over about 0.1 eV, is highest (0.95) at the upper end of that range. Within 1.5 eV of the Fermi level it is lowest (0.26) at −0.35 eV."]}, "run_times": {"this_property": ["Our DFT code, r²SCAN single point with density of states (7 atoms, 11×11×11 k-mesh, 20×20×20 k-mesh for the density of states, spin-polarised): 4.2 min on 16 vCPUs (AMD EPYC)."]}}